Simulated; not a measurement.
{"guest": "Br", "face": "IrAl(110)", "about": "Br in place of Ir, from the face inwards. That bears on whether it gathers at the face of a growing film of IrAl, or is buried in it. The face was cut from the crystal with a = 3.01 Å, with Al and Ir outermost.", "method": "Plane-wave PAW DFT in VASP 6.6.1, with its usual datasets at 450 eV. rev-vdW-DF2 made the structures, from the proposals of the learned potential PET-MAD. RPBE, BEEF-vdW and r²SCAN+rVV10 are single points on those, with all lengths scaled to each one's own lattice. The face is an ideal one, in a small cell with no other defect, and energies are electronic unless they say otherwise. The slab is Al24Ir24, 10.8 Å thick with its lowest 16 atoms held, in a cell of 0.51 nm² by 24.1 Å. Its k-mesh is 3×3 for structures and 5×5 for energies, which are extrapolated from a Gaussian smearing of 0.2 eV, and have a dipole correction. The slab's runs have no spin, and each state was tested for a magnet from one start in rev-vdW-DF2. Against rev-vdW-DF2's, lengths are +0.8% in RPBE, +0.5% in BEEF-vdW, -0.5% in r²SCAN+rVV10. The guest is counted from HBr less ½ H2, in the gas, and the atom that it replaces from solid Ir, which needn't be in equilibrium with this compound.", "search": "One Ir atom was replaced in each of 3 of its planes. At each site, PET-MAD relaxed 32 starts up to 1.5 Å off the site, and DFT the lowest one or two that stayed within 2.4 Å of it and left the other atoms on theirs. Any structure in which whole planes of the film had slid was set aside, even if lower, since these values are for the unfaulted film. The guest may be lower between the atoms, on top of the face, or where a neighbour has filled the site, none of which is sought here, and nor is any barrier.", "known_errors": ["Our check against measurements, mostly quoted ones, had only lone atoms in pure metals, with no halogen and only two on a lattice site. It added the interstitials' zero-point energies. For the deepest H's energy against the enthalpy of solution in the bulk, in 14 cases (H), rev-vdW-DF2 was off by a mean 0.11 eV (24% of their mean size), and by 21% in the changes between them, which met our mark. The first figure is 42% in RPBE, 52% in BEEF-vdW and 23% in r²SCAN+rVV10. For the face's state against the deepest, beside the enthalpy of segregation, in 15 cases (C, S, Si and H), rev-vdW-DF2 was off by a mean 0.29 eV (23% of their mean size), and by 56% in the changes between them, which missed our mark. The first figure is 25% in RPBE, 25% in BEEF-vdW and 30% in r²SCAN+rVV10. Those on a lattice site were off by 0.70 eV (50%) and 0.75 eV (79%), against measurements that we had marked beforehand as weak.", "In random samples, the differences between a case's states and tops moved by a mean 0.01 eV (1% of their mean size) and at most 0.10 eV, in 174 cases, with two more k-points each way in rev-vdW-DF2. Lone atoms' formation energies then moved by a mean 0.01 eV (1% of their mean size) and at most 0.14 eV, in 171 cases. The Bader charges' grid wasn't tested.", "Our DFT code, a second code with its own datasets, differed on the energies between states and tops by a mean 0.02 eV (1% of their mean size) and at most 0.14 eV, in 122 cases, and in r²SCAN+rVV10 by a mean 0.02 eV (1% of their mean size) and at most 0.15 eV, in 122 cases. It didn't repeat the formation energies.", "On lattice sites, a larger slab moved those differences in rev-vdW-DF2 by a mean 0.11 eV (13% of their mean size) and at most 0.53 eV, in 18 cases, and the formation energies by a mean 0.09 eV (5% of their mean size) and at most 0.59 eV, in 20 cases.", "Between the atoms, a larger slab moved those differences in rev-vdW-DF2 by a mean 0.08 eV (4% of their mean size) and at most 0.37 eV, in 9 cases, and the formation energies by a mean 0.05 eV (4% of their mean size) and at most 0.20 eV, in 9 cases.", "With three times the starts, on the same potential, 1 of 119 states and 1 of 15 tops were new or over 0.05 eV lower."], "sites": [{"site_under_the_outermost_atoms_Å": 0.3, "outcome": "No minimum was found with the guest on that site. DFT's starts ended 2 with the guest over 2.4 Å from the site."}, {"site_under_the_outermost_atoms_Å": 2.3, "the_guest_lies": "in the site", "formation_energy_eV": {"rev-vdW-DF2": 4.51, "RPBE": 5.26, "BEEF-vdW": 5.03, "r²SCAN+rVV10": 5.33, "range": "0.82 eV, 16% of their mean size", "signs": "agree"}, "energy_over_that_at_4.4_Å_eV": {"rev-vdW-DF2": -1.3, "RPBE": -1.19, "BEEF-vdW": -1.23, "r²SCAN+rVV10": -1.45, "range": "0.26 eV, 20% of their mean size", "signs": "agree"}, "in_rev-vdW-DF2": {"move_off_the_site_Å": 0.68, "height_over_the_clean_face's_outermost_atoms_Å": -1.71, "nearest_neighbours_Å": {"Al": [2.65, 2.65, 2.67, 2.82, 2.83, 2.83, 2.94, 3.12], "Ir": [2.66, 2.66, 2.8]}, "bader_charge_e": -0.69, "largest_move_of_a_film_atom_Å": 0.56, "it_and_its_neighbours_Å": "Br 0.00 0.00 -1.71; Al 0.24 2.58 -2.24; Al -2.35 -1.09 -2.24; Ir -1.06 -1.90 -0.17; Ir 1.44 1.63 -0.17; Al -1.19 0.84 0.52; Ir -2.24 1.58 -2.29; Al 1.56 -1.10 0.37; Al 0.21 -2.77 -2.23; Al 2.68 0.73 -2.23; Al -1.00 0.71 -4.38; Al 1.38 -0.98 -4.32"}}, {"site_under_the_outermost_atoms_Å": 4.4, "the_guest_lies": "in the site", "formation_energy_eV": {"rev-vdW-DF2": 5.81, "RPBE": 6.46, "BEEF-vdW": 6.26, "r²SCAN+rVV10": 6.78, "range": "0.97 eV, 15% of their mean size", "signs": "agree"}, "in_rev-vdW-DF2": {"move_off_the_site_Å": 0.27, "height_over_the_clean_face's_outermost_atoms_Å": -4.16, "nearest_neighbours_Å": {"Al": [2.67, 2.67, 2.7, 2.7, 2.71, 2.71, 2.84, 2.84], "Ir": [2.85, 2.87, 2.98, 2.99, 3.19, 3.2]}, "bader_charge_e": -0.77, "largest_move_of_a_film_atom_Å": 0.24, "it_and_its_neighbours_Å": "Br 0.00 0.00 -4.16; Al -1.31 0.92 -2.02; Al 1.31 -0.93 -2.03; Al 0.02 2.69 -4.36; Al 2.54 0.91 -4.36; Al -2.53 -0.93 -4.36; Al -0.02 -2.70 -4.36; Al -1.24 0.87 -6.57; Al 1.24 -0.88 -6.57; Ir 1.23 1.74 -2.27; Ir -1.24 -1.76 -2.27; Ir -2.43 1.71 -4.38; Ir 2.43 -1.73 -4.38; Ir 1.24 1.75 -6.53; Ir -1.24 -1.76 -6.53"}}], "run_times": ["rev-vdW-DF2 single points on a crystal at several volumes in VASP, 2 runs (1 to 2 atoms): 359 to 395 s each on 16 vCPUs (AMD EPYC).", "RPBE single points on a crystal at several volumes in VASP, 2 runs (1 to 2 atoms): 24 to 35 s each on 16 vCPUs (AMD EPYC).", "BEEF-vdW single points on a crystal at several volumes in VASP, 2 runs (1 to 2 atoms): 226 to 438 s each on 16 vCPUs (AMD EPYC, Intel Xeon).", "r²SCAN+rVV10 single points on a crystal at several volumes in VASP, 2 runs (1 to 2 atoms): 80 to 107 s each on 16 vCPUs (AMD EPYC).", "a search with the learned potential PET-MAD, 4 runs (48 atoms): 45 to 61 s each on 16 vCPUs (AMD EPYC).", "rev-vdW-DF2 relaxation of a slab in VASP, with the learned potential PET-MAD choosing the steps, 6 runs (48 atoms): 236 to 1,157 s each on 16 vCPUs (AMD EPYC, Intel Xeon).", "rev-vdW-DF2 single point on a slab in VASP, with Bader's charges by critic2, 3 runs (48 atoms): 340 to 386 s each on 16 vCPUs (AMD EPYC, Intel Xeon).", "RPBE, BEEF-vdW and r²SCAN+rVV10 single points on a slab in VASP, 3 runs (48 atoms): 892 to 1,588 s each on 16 vCPUs (AMD EPYC).", "rev-vdW-DF2 test for spin in VASP, 3 runs (48 atoms): 474 to 731 s each on 16 vCPUs (AMD EPYC).", "rev-vdW-DF2 relaxation of a molecule, and its single points in four functionals, in VASP, 2 runs (2 atoms): 132 to 145 s each on 16 vCPUs (AMD EPYC)."]}